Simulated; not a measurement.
{"property": "XPS core-level shifts at a defect", "host": "wurtzite GaN", "formula": "GaN", "space_group": "P6_3mc", "defect": "P on a site of N next to P on a site of N", "symbol": "P_N–P_N(0)", "charge": 0, "series": ["Core-level shifts of P in wurtzite GaN", "Core-level shifts of the host's atoms around a guest on a site of N next to P on a site of N in wurtzite GaN"], "method": "Every value is calculated by DFT, and not measured, in the plane-wave PAW program VASP 6.6.1. The cell has 156 sites, on a lattice from r²SCAN in our DFT code, with one mean-value k-point, a cutoff of 410 eV, a finer grid for the density than usual and the PAW files Ga_d_GW, N and P_GW. The start is the lowest state of this charge in an earlier search of many sites, shapes and spins, in r²SCAN and HSE06. Its relaxation is in the meta-GGA r²SCAN, as a closed shell. That state's bonds, charges and core levels are used to choose at most three atoms, within 5.5 Å of the defect. On that structure, r²SCAN, the screened hybrid HSE06 and the GGA PBEsol give each one's binding energy as the difference of two total energies (ΔSCF), without and with a whole core hole. Its electron leaves the cell, the valence electrons relax, and the atoms and the other core electrons are held. The hole has no spin, and there is no spin–orbit coupling. Such an energy holds a constant of the PAW file, so only its shift is given, from a reference in the same supercell. Our own code aligns each cell with the perfect one by its far atoms' core levels, and takes out the potential of a charged defect's images, as Kumagai and Oba's point charges (Phys. Rev. B 89, 195205) in the crystal's calculated static permittivity. Bader charges are from critic2, with the smooth valence density summed in the whole density's basins, so they can differ from all-electron ones. The warm-ups start from neutral atoms' density, which in a charged cell draws a harmless warning from VASP's mixer (BRMIX).", "definitions": "A positive shift is to a higher binding energy. It's that between two peaks of one sample, with one Fermi level, in the limit of few defects. A defect that moves the Fermi level also moves all the peaks together, which isn't counted. A charged defect's own potential is counted, with no screening by free carriers or by a nearby defect of the other sign. The initial-state part is from the Kohn–Sham core level in the ground state, and the screening part is the rest, which is negative where the electrons screen the hole better than at the reference. The final state is the one that an SCF with a closed shell reached, and there are no satellites, widths or intensities. Few atoms lie beside a dilute defect, so a shift doesn't show that its peak could be seen. A small v is a vacancy.", "lab_check": "This method missed its lab check, whose mark was a mean miss of 25%. On 36 shifts of a host's atom with one or two known bonds changed, r²SCAN's mean miss was 0.63 eV, or 56% of the measured shifts' mean size (59% in HSE06 and 52% in PBEsol). Of the 34 that were measured at 0.3 eV or more, it gave 33 the right sign and 1 almost no shift, but it gave the smaller shift of Si–H in silicon the wrong sign. All are lines of O, C, Si, Ge or As, so no metal's line was checked, and none was measured at a lone defect in a bulk crystal. They are of the same bond at a surface, at an interface or in a film, where its strain, screening and charge differ. Our shift was too large in 13 of the 14 where our defect was charged (mostly O–H), and too small in 15 of the 22 where it was neutral. On 6 shifts between two forms of a guest, mostly in heavily doped or implanted samples, r²SCAN's mean miss was 2.55 eV (89%), with every sign right. Most of that miss is from two shifts in SiO₂ between forms of opposite charge, which it made about 2.5 times too large.", "known_error": "In our tests in r²SCAN, a cell about twice as large moved 35 shifts at 16 charged defects by a mean 0.02 eV (1.5% of their mean size) and at most 0.08, and 12 shifts at 6 neutral ones by a mean 0.04 eV (6%) and at most 0.15, at a deep defect in silicon. A cutoff of 600 eV with harder PAW files for the light elements moved 20 shifts by a mean 0.01 eV (0.7%). Like atoms' core levels in the perfect cells differ by up to 0.04 eV, and mostly by under 0.01, so a shift of under 0.1 eV means little. Searching 61 defects again, with three times the random moves, found a lower state at 7 of their 183 stable charges (4%).", "notes": ["In our tests on a few gas molecules, the frozen core of this PAW file for P made P 2p shifts about 8% larger than all-electron ΔSCF's in PySCF."], "lines": [{"line": "P 2p", "atom": "P1", "which": "the defect's own P", "neighbours_in_r²SCAN": "4 Ga at 2.19 to 2.21 Å", "Bader_charge_in_r²SCAN_e": -1.03, "against": "the line of P_Ga(+2) in the same crystal", "shift_eV": {"r²SCAN": -6.15, "HSE06": -6.3, "PBEsol": -5.73}, "agreement_between_methods": "The three methods agree on the sign. They span 0.57 eV, or 9% of their mean size.", "parts_in_r²SCAN_eV": {"initial_state": -5.67, "screening": -0.48}, "alignment_and_images_included_in_r²SCAN_eV": -0.53, "reference_sites_in_r²SCAN": [{"neighbours": "4 N at 1.69 to 1.70 Å", "Bader_charge_e": 3.33}]}, {"line": "Ga 2p", "atom": "Ga5", "which": "the Ga whose bonds the defect changes most, or one of several such, which is on or near a site of its own, 2.2 Å from the nearest part of the defect", "neighbours_in_r²SCAN": "2 N at 1.91 to 1.92 Å and 2 P at 2.20 Å", "Bader_charge_in_r²SCAN_e": 1.24, "against": "the line of Ga in the perfect crystal", "shift_eV": {"r²SCAN": -0.3, "HSE06": -0.32, "PBEsol": -0.28}, "agreement_between_methods": "The three methods agree on the sign. They span 0.04 eV, or 13% of their mean size.", "parts_in_r²SCAN_eV": {"initial_state": 0.16, "screening": -0.46}, "alignment_and_images_included_in_r²SCAN_eV": 0.13, "reference_sites_in_r²SCAN": [{"neighbours": "4 N at 1.95 Å", "Bader_charge_e": 1.61}]}, {"line": "N 1s", "atom": "N19", "which": "of the N at and around the defect, the one with the largest initial-state shift, which is on or near a site of its own, 3.3 Å from the nearest part of the defect", "neighbours_in_r²SCAN": "4 Ga at 1.92 to 1.95 Å", "Bader_charge_in_r²SCAN_e": -1.6, "against": "the line of N in the perfect crystal", "shift_eV": {"r²SCAN": -0.09, "HSE06": -0.09, "PBEsol": -0.09}, "agreement_between_methods": "The three methods agree that it's within 0.1 eV of zero. They span 0.00 eV.", "parts_in_r²SCAN_eV": {"initial_state": -0.08, "screening": -0.01}, "alignment_and_images_included_in_r²SCAN_eV": 0.13, "reference_sites_in_r²SCAN": [{"neighbours": "4 Ga at 1.95 Å", "Bader_charge_e": -1.61}]}], "structure_in_r²SCAN": {"shape": "One P lies on a 4-fold site of N, with 4 Ga at 2.19 to 2.21 Å. One P lies on a 4-fold site of N, with 4 Ga at 2.19 to 2.21 Å. Those two atoms are 3.29 Å apart.", "largest_force_eV_per_Å": 0.03, "triplet_above_the_closed_shell_at_this_structure_and_k_point_eV": 2.82, "nearest_and_most_shifted_atoms": {"columns": "atom, x, y and z (Å from the defect's middle), Bader charge (e), and initial-state shift (eV; Ga 2p, N 1s and P 2p) from its own site in the perfect crystal, or for one of the defect's own atoms from its reference", "rows": ["P1 -1.643 0.000 -0.003 -1.03 -5.67", "P2 1.643 0.000 0.003 -1.03 -5.67", "Ga3 3.422 1.031 0.752 +1.43 +0.08", "Ga4 -3.427 1.024 0.743 +1.43 +0.08", "Ga5 -0.001 1.178 0.859 +1.24 +0.16", "Ga6 1.572 -2.073 0.754 +1.44 +0.11", "Ga7 -1.590 -2.071 0.755 +1.44 +0.12", "Ga8 1.583 0.011 -2.208 +1.45 +0.10", "Ga9 -1.595 0.009 -2.217 +1.45 +0.10", "N10 3.204 -2.827 0.026 -1.61 -0.02", "N11 3.225 0.941 -2.650 -1.61 -0.05", "N12 -3.223 -2.821 0.019 -1.61 +0.00", "N13 -3.237 0.942 -2.656 -1.61 -0.03", "N14 -3.240 2.819 0.024 -1.61 +0.03", "N15 3.241 2.822 0.028 -1.61 +0.01", "N16 4.888 0.004 0.023 -1.61 -0.05", "Ga17 1.606 -0.011 3.251 +1.63 +0.11", "Ga18 -1.625 -0.011 3.253 +1.63 +0.11", "N19 -0.005 0.969 -2.734 -1.60 -0.08"]}, "references": {"P_Ga(+2)": "One P lies on a 4-fold site of Ga, with 4 N at 1.69 to 1.70 Å."}, "primitive_cell_Å": ["3.1839 0.0000 0.0000", "-1.5920 2.7574 0.0000", "0.0000 0.0000 5.1846"], "supercell_matrix": [[3, -1, 1], [-2, -3, 2], [1, -2, -2]], "nearest_image_Å": 12.6}, "run_times": ["r²SCAN relaxation in VASP, with core levels and a triplet's single point, 2 runs (156 atoms): 953 to 1,306 s each on 16 vCPUs (AMD EPYC).", "r²SCAN relaxation of the perfect cell in VASP, with core levels (156 atoms): 701 s on 16 vCPUs (AMD EPYC).", "r²SCAN single point in VASP, and its Bader charges in critic2, 3 runs (156 atoms): 605 to 621 s each on 16 vCPUs (AMD EPYC).", "r²SCAN single points without a core hole and with each, in VASP, from a semilocal warm-up, 4 runs (156 atoms): 570 to 2,011 s each on 16 vCPUs (AMD EPYC).", "HSE06 single point without a core hole, in VASP, from a semilocal warm-up, 3 runs (156 atoms): 2,186 to 3,015 s each on 16 vCPUs (AMD EPYC, Intel Xeon).", "HSE06 single point with a core hole, in VASP, from a semilocal warm-up, 6 runs (156 atoms): 1,786 to 3,668 s each on 16 vCPUs (AMD EPYC, Intel Xeon).", "PBEsol single points without a core hole and with each, in VASP, from a semilocal warm-up, 4 runs (156 atoms): 486 to 922 s each on 16 vCPUs (AMD EPYC, Intel Xeon).", "PBEsol single point without a core hole, in VASP, from a semilocal warm-up (156 atoms): 181 s on 16 vCPUs (Intel Xeon)."]}